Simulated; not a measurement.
{"formula": "Na2MgUTe4", "space_group": "P2/m", "property": "relaxed structure and formation energy", "method": {"name": "r²SCAN+rVV10", "program": "dft", "known_error": "On compounds of Pa to Cm in our tests, with or without rVV10, it missed over 50 measured formation enthalpies by 0.07 to 0.08 eV per atom and 147 volumes by 2.2% on average. Its competing phases and elements may have used any of our builds. Put on one zero, their energies agreed within 0.13 meV per atom in nine of ten, but about one magnetic run in fifty ended in another state."}, "notes": ["A learned potential took the relaxation's first steps, and DFT finished it. No distortion of lower symmetry was looked for, except any that an order of spins or orbitals brings, so the crystal may be unstable against one.", "The values with spin–orbit coupling rest on a further run, with no atom moved and the spins started along c. All the others leave it out. With Pa to Cm we haven't tested the coupling's effect on the formation energy against measurement, and it can differ much between functionals and between programs.", "The hull is built from a list of measured and predicted phases of these elements, in the same method. Most of those were relaxed by a learned potential and then loosely by DFT, which in a few left the potential's cell as it was.", "In our tests the cohesive energies of Th to Cm missed by up to 1 eV per atom.", "The states at the Fermi level are averaged over about 0.1 eV.", "A label such as Na1 counts that element's sites, in the structure's order.", "The formation energy is relative to bcc Na, hcp Mg, α-U and trigonal Te.", "Our list of phases has no other structure of this formula, so none was compared.", "A partly filled 5f shell has several states in r²SCAN, and a calculation can end in one that is up to 0.1 eV per atom above the lowest, with another gap and another ranking of the magnetic orders. In our tests, r²SCAN's volumes for metals with moments on uranium ran from 4% too small to 7% too large.", "The moments on uranium are the spins alone, without the orbital moment, which opposes the spin and is usually as large or larger. The real moments on uranium, and their order, may be quite different, and in many such metals they vanish.", "Uranium has no stable isotope, so this crystal is radioactive.", "r²SCAN+rVV10 can give a metal moments that are too large, or that the real one lacks, and can choose the wrong order."], "caution": "Some of these results are doubtful; see the notes after them.", "values": {"formation_energy_eV_per_atom": -1.082, "energy_above_hull_meV_per_atom": 19, "cohesive_energy_eV_per_atom": 3.59, "band_gap_eV": 0.0, "states_at_fermi_level_per_eV_per_atom": 0.26, "unenhanced_sommerfeld_coefficient_mJ_per_K2_per_mol_of_atoms": 0.62, "density_g_per_cm3": 5.61, "volume_Å3_per_atom": 30.32, "magnetic_order": "ferromagnetic", "kind_of_order_is_decided_in_this_method": false, "net_moment_μB_per_formula_unit": 2.0, "formation_energy_with_spin_orbit_eV_per_atom": -1.079, "band_gap_with_spin_orbit_eV": 0.0, "states_at_fermi_level_with_spin_orbit_per_eV_per_atom": 0.3, "dimensions_of_bonding": 3, "is_polar": false, "nearest_neighbours_Å": {"Mg–Te": 3.0, "U–Te": 3.04, "Na–Te": 3.17}, "neighbours": {"Na1": "6 Te (4 at 3.17 and 2 at 3.20 Å) [NaTe₆ octahedron, angles 84 to 96°]", "Na2": "6 Te (2 at 3.19 and 4 at 3.25 Å) [NaTe₆ octahedron, angles 85 to 95°]", "Mg": "6 Te (4 at 3.00 and 2 at 3.04 Å) [MgTe₆ octahedron, angles 86 to 94°]", "U": "6 Te (2 at 3.04 and 4 at 3.07 Å) [UTe₆ octahedron]", "Te1": "2 Mg at 3.00 Å, 1 U at 3.04 Å and 3 Na (1 at 3.20 and 2 at 3.25 Å)", "Te2": "1 Mg at 3.04 Å, 2 U at 3.07 Å and 3 Na (2 at 3.17 and 1 at 3.19 Å)"}, "lowest_mixture_of_other_formulas": [{"formula": "Na2UTe3", "space_group": "C2/m", "share_of_atoms": 0.75, "formation_energy_eV_per_atom": -1.124, "structure_is_by_analogy": true}, {"formula": "MgTe", "space_group": "P6_3mc", "share_of_atoms": 0.25, "formation_energy_eV_per_atom": -1.029, "structure_is_from": "the Materials Project"}], "energy_above_that_mixture_meV_per_atom": 19}, "structure": {"cell": {"a": 7.468, "b": 4.385, "c": 7.836, "beta": 109.05}, "sites": [["Na", "1a", 0, 0, 0], ["Na", "1e", 0.5, 0.5, 0], ["Mg", "1f", 0, 0.5, 0.5], ["U", "1g", 0.5, 0, 0.5], ["Te", "2m", 0.236, 0, 0.7243], ["Te", "2n", 0.2523, 0.5, 0.2633]], "relaxed_in": "r²SCAN+rVV10", "before_relaxation": {"source": "a calculated one from the Alexandria database", "space_group": "P2/m", "cell": {"a": 7.546, "b": 4.395, "c": 7.945, "beta": 108.82}, "sites": [["Na", "1a", 0, 0, 0], ["Na", "1e", 0.5, 0.5, 0], ["Mg", "1f", 0, 0.5, 0.5], ["U", "1g", 0.5, 0, 0.5], ["Te", "2m", 0.2354, 0, 0.72], ["Te", "2n", 0.2553, 0.5, 0.2671]]}}, "notes_on_the_results": {"notes": ["Through its 6 Te, Na1 shares edges with 6 Na, 4 Mg and 2 U, and corners with 6 U. Through its 6 Te, Na2 shares edges with 6 Na, 2 Mg and 4 U, and corners with 6 Mg. Through its 6 Te, Mg shares edges with 6 Na, 2 Mg and 4 U, and corners with 6 Na. Through its 6 Te, U shares edges with 6 Na, 4 Mg and 2 U, and corners with 6 Na.", "The magnetic order is undecided, since the lowest states are too close to rank with confidence.", "Its electrons could fill whole bands, but these overlap the next by at least 0.72 eV. DFT can miss strong correlation in the 5f bands of uranium, so the real states at the Fermi level may be quite different."]}, "run_times": {"relaxation_and_ground_state": ["The learned potential PET-OMat, first guess at the structure, which DFT may not use (8 atoms): 11 s on 4 vCPUs (AMD EPYC).", "r²SCAN+rVV10 single point, 2 runs (8 atoms): 10 s (200 k-points, light settings) and 11 s (36 k-points, spin-polarised) on 4 vCPUs (AMD EPYC).", "r²SCAN+rVV10 single point, 16 runs (spin-polarised): from 9 s (8 atoms, 200 k-points, light settings) to 53 s (8 atoms, 392 k-points) on 16 vCPUs, summing to 6.9 min.", "r²SCAN+rVV10 relaxation, 3 runs (spin-polarised): from 2.8 min (8 atoms, 168 k-points, 6 steps) to 3.8 min (16 atoms, 84 k-points, 4 steps) on 16 vCPUs (Intel Xeon), summing to 9.6 min.", "r²SCAN+rVV10 single point (16 atoms, 100 k-points, spin-polarised, light settings): 52 s on 16 vCPUs (Intel Xeon).", "r²SCAN+rVV10 single point with band energies, 2 runs (8 atoms, 392 k-points, spin-polarised): 35 s (bands at 11 k-points) and 87 s (bands at 281 k-points) on 16 vCPUs (Intel Xeon).", "r²SCAN+rVV10 single point with density of states (8 atoms, 80 k-points, 640-point k-mesh for the density of states, spin-polarised): 29 s on 16 vCPUs (Intel Xeon).", "r²SCAN+rVV10+SOC single point with density of states (8 atoms, 80 k-points, 640-point k-mesh for the density of states): 86 s on 16 vCPUs (Intel Xeon).", "Together these used 5.7 vCPU-hours."]}}